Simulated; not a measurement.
{"formula": "SrTb2Se4", "space_group": "Pnma", "property": "effective masses", "method": {"name": "r²SCAN+rVV10 without spin–orbit coupling or phonons, as the bare bands' conductivity masses, averaged over each edge's carriers at 300 K", "program": "Our DFT code and BoltzTraP2 26.3.1", "known_error": "We have no test with 4f electrons in the core, and in our tests against HSE06 with spin–orbit coupling, r²SCAN's mean masses were 8% off for the electrons of 12 semiconductors and 13% off for the holes of nine, which were mostly too light."}, "notes": ["A carrier's mass is the harmonic mean over directions.", "The distance to the next band is the least at one k-point, among the states within 0.1 eV of the edge.", "Real 4f levels, which are left out, can lie within the gap, and then take the place of a band edge.", "The remaining notes are on the crystal's structure and ground state.", "Tb is calculated as trivalent, with its 4f electrons held in the core, so their moment and levels are left out. Its PAW file is pslibrary's, regenerated with an added f projector that was set by agreement with VASP.", "The gap in r²SCAN+rVV10 is typically 20 to 30% too narrow, by our tests."], "caution": "The crystal's structure or ground state is in some doubt; see the notes after the results.", "structure": {"cell": {"a": 12.512, "b": 4.137, "c": 14.929}, "sites": [["Sr", "4c", 0.2418, 0.25, 0.1642], ["Tb", "4c", 0.0665, 0.25, 0.3901], ["Tb", "4c", 0.0817, 0.25, 0.9012], ["Se", "4c", 0.0887, 0.25, 0.5791], ["Se", "4c", 0.2929, 0.25, 0.8252], ["Se", "4c", 0.368, 0.25, 0.5291], ["Se", "4c", 0.4761, 0.25, 0.2841]], "relaxed_in": "r²SCAN+rVV10", "starting_structure": "a calculated one from the Materials Project"}, "values": {"electron_mass_mₑ": 0.5, "electron_masses_by_direction_mₑ": {"along b": 0.28, "along c": 0.66, "along a": 1.1}, "electron_density_of_states_mass_mₑ": 0.57, "effective_density_of_conduction_states_at_300_K_per_cm3": 1.1e+19, "conduction_bottom_at": "Γ", "distance_to_the_next_conduction_band_eV": 0.23, "hole_mass_mₑ": 0.73, "hole_masses_by_direction_mₑ": {"along a": 0.36, "along c": 1.2, "along b": 2.0}, "hole_density_of_states_mass_mₑ": 1.1, "effective_density_of_valence_states_at_300_K_per_cm3": 3.1e+19, "valence_top_at": "Γ", "distance_to_the_next_valence_band_eV": 0.06}, "ground_state": {"method": "r²SCAN+rVV10", "program": "our DFT code", "energy_above_hull_meV_per_atom": 0, "magnetic_order_without_4f_moments": "none"}, "notes_on_the_results": {"notes": ["The remaining notes are on the crystal's structure and ground state.", "Learned potentials relaxed some other structures of this formula and put them higher, and DFT didn't calculate them, so one may still be lower."]}, "run_times": {"this_property": ["Our DFT code, r²SCAN+rVV10 single point with band energies, 6 runs (28 atoms, 12 k-points): from 23 s (bands at 24 k-points) to 4.5 min (bands at 320 k-points) on 16 vCPUs (AMD EPYC), summing to 16 min.", "Our DFT code, r²SCAN+rVV10 single point with band energies (28 atoms, 12 k-points, bands at 1 k-point): 36 s on 4 vCPUs (AMD EPYC).", "BoltzTraP2, band interpolation and Boltzmann transport (28 atoms, 11 bands, 545 irreducible k-points): 10 s on 4 vCPUs (AMD EPYC).", "Together these used 4.2 vCPU-hours."]}}